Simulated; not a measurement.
{"formula": "BaB2Se4", "space_group": "Cccm", "property": "band gap", "method": {"name": "HSE06, without phonons or spin–orbit coupling, but for the values that name the coupling", "program": "dft", "known_error": "In our tests on 150 semiconductors to which it gave 1 to 4 eV, HSE06 missed the measured gap by 0.3 eV on average, and was up to about 1 eV too narrow in ionic ones."}, "notes": ["The change that spin–orbit coupling makes to the gap is from HSE06 made self-consistent with it.", "In our tests on 16 gaps under 4 eV, HSE06 with the coupling was 0.2 eV narrower than measured on average, and it can be 1 eV narrower in an ionic crystal.", "Coordinates of k are in the reciprocal axes of the conventional cell.", "The remaining notes are on the crystal's structure and ground state.", "The crystal lies 16 meV per atom above another structure of this formula, one built by analogy with a form of BaB₂S₄, in space group Cc."], "structure": {"cell": {"a": 5.542, "b": 11.079, "c": 11.089}, "sites": [["Ba", "4a", 0, 0, 0.25], ["B", "8l", 0.0002, 0.2517, 0], ["Se", "8k", 0.25, 0.25, 0.1393], ["Se", "8l", 0.2495, 0.8894, 0]], "relaxed_in": "r²SCAN+rVV10", "starting_structure": "a calculated one, made by putting other elements into a structure from the Materials Project or the Crystallography Open Database and relaxing it with the learned potential PET-OMat"}, "values": {"band_gap_eV": 2.54, "gap_type": "indirect", "valence_top_at": "Γ", "conduction_bottom_at": "zone-boundary point k = (0, 1, 0)", "least_direct_gap_eV": 2.67, "least_direct_gap_at": "zone-boundary point k = (0, 1, 0)", "band_gap_with_spin_orbit_eV": 2.39, "least_direct_gap_with_spin_orbit_eV": 2.66}, "ground_state": {"method": "r²SCAN+rVV10", "program": "dft", "energy_above_hull_meV_per_atom": 16, "band_gap_eV": 1.88, "magnetic_order": "none"}, "run_times": {"this_property": ["HSE06 single point with band energies (14 atoms, 24 k-points, bands at 4 k-points): 29 s on 16 vCPUs (Intel Xeon).", "r²SCAN+SOC single point with band energies (14 atoms, 16 k-points, with a search for the band edges over many further k-points): 18 s on 16 vCPUs (AMD EPYC).", "HSE06 single point with band energies (14 atoms, 18 k-points, bands at 5 k-points): 16 s on 16 vCPUs (AMD EPYC).", "HSE06+SOC single point with band energies (14 atoms, 18 k-points, bands at 1 k-point): 93 s on 32 vCPUs (AMD EPYC).", "r²SCAN single point, 2 runs (14 atoms): 9 s (24 k-points) and 20 s (144 k-points) on 4 vCPUs (AMD EPYC).", "r²SCAN single point with band energies (14 atoms, 24 k-points, bands at 56 k-points): 12 s on 16 vCPUs (AMD EPYC).", "r²SCAN single point with band energies (14 atoms, 24 k-points, bands at 8 k-points): 13 s on 4 vCPUs (AMD EPYC).", "Together these used 72 vCPU-minutes."]}}